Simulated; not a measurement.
{"formula": "Hf3ZrCo2", "space_group": "Fmm2", "property": "relaxed structure and formation energy", "method": {"name": "r²SCAN", "program": "dft", "known_error": "On magnetic metals in our tests, it missed measured formation enthalpies by 0.08 eV per atom and volumes by 2% on average. Its competing phases and elements may have used any of our builds. Put on one zero, their energies agreed within 0.13 meV per atom in nine of ten, but about one magnetic run in fifty ended in another state."}, "notes": ["A learned potential took the relaxation's first steps, and DFT finished it. No distortion of lower symmetry was looked for, except any that an order of spins or orbitals brings, so the crystal may be unstable against one.", "The values with spin–orbit coupling rest on a further run, with no atom moved and the spins started along c. All the others leave it out.", "The hull is built from a list of measured and predicted phases of these elements, in the same method. Most of those were relaxed by a learned potential and then loosely by DFT, which in a few left the potential's cell as it was.", "In our tests the cohesive energies of 22 transition metals missed by 0.4 eV per atom on average, and a compound carries its elements' errors in proportion.", "The states at the Fermi level are averaged over about 0.1 eV.", "A label such as Hf1 counts that element's sites, in the structure's order.", "The formation energy is relative to hcp Hf, ω-Zr (lower in r²SCAN than its usual form) and ferromagnetic fcc Co (lower in r²SCAN than its usual form).", "r²SCAN puts the magnetic metals Cr, Fe and Co too low in energy beside many of their compounds, so one that has been made can seem unstable, most of all where that element is among its competing phases. In our tests, the formation energies of CoSb, Co₂P, Zr₂Co, HfCo₂, FeGe, FeSi and Cr₃Si lay about 0.1 to 0.2 eV per atom above measured ones, but those of Pt's alloys with Cr or Fe (CrPt₃, FePt, FePt₃ and Fe₃Pt) lay about as far below.", "r²SCAN can give a metal moments that are too large, or that the real one lacks, and can choose the wrong order."], "structure": {"cell": {"a": 5.549, "b": 8.88, "c": 8.816}, "sites": [["Hf", "4a", 0, 0, 0], ["Hf", "8c", 0, 0.1761, 0.3245], ["Zr", "4a", 0, 0, 0.6495], ["Co", "8b", 0.25, 0.25, 0.0736]], "relaxed_in": "r²SCAN", "before_relaxation": {"source": "a calculated one from the Open Quantum Materials Database", "space_group": "Fmm2", "cell": {"a": 5.527, "b": 8.901, "c": 8.801}, "sites": [["Hf", "4a", 0, 0, 0], ["Hf", "8c", 0, 0.1745, 0.3245], ["Zr", "4a", 0, 0, 0.6515], ["Co", "8b", 0.25, 0.25, 0.0728]]}}, "values": {"formation_energy_eV_per_atom": -0.199, "energy_above_hull_meV_per_atom": 84, "cohesive_energy_eV_per_atom": 5.9, "band_gap_eV": 0.0, "states_at_fermi_level_per_eV_per_atom": 0.7, "unenhanced_sommerfeld_coefficient_mJ_per_K2_per_mol_of_atoms": 1.66, "density_g_per_cm3": 11.39, "volume_Å3_per_atom": 18.1, "magnetic_order": "antiferromagnetic", "kind_of_order_is_decided_in_this_method": true, "net_moment_μB_per_formula_unit": 0.0, "formation_energy_with_spin_orbit_eV_per_atom": -0.206, "band_gap_with_spin_orbit_eV": 0.0, "states_at_fermi_level_with_spin_orbit_per_eV_per_atom": 0.71, "dimensions_of_bonding": 3, "is_polar": true, "nearest_neighbours_Å": {"Hf–Co": 2.68, "Zr–Co": 2.7}, "neighbours": {"Hf1": "4 Co at 2.70 Å, 3 Zr (2 at 3.07 and 1 at 3.09 Å) and 8 Hf (2 at 3.26, 2 at 3.27 and 4 at 3.54 Å)", "Hf2": "4 Co (2 at 2.68 and 2 at 2.69 Å), 7 Hf at 3.07 to 3.54 Å and 4 Zr (2 at 3.26 and 2 at 3.54 Å)", "Zr": "4 Co at 2.70 Å and 11 Hf at 3.07 to 3.54 Å", "Co": "6 Hf (2 at 2.68, 2 at 2.69 and 2 at 2.70 Å), 2 Zr at 2.70 Å and 2 Co at 2.77 Å"}, "lowest_mixture_of_other_formulas": [{"formula": "HfCo", "space_group": "Pm-3m", "share_of_atoms": 0.667, "formation_energy_eV_per_atom": -0.412, "structure_is_from": "the Materials Project"}, {"formula": "HfZr2", "space_group": "P6/mmm", "share_of_atoms": 0.25, "formation_energy_eV_per_atom": -0.03, "structure_is_from": "OQMD"}, {"formula": "Hf", "share_of_atoms": 0.083}], "energy_above_that_mixture_meV_per_atom": 84}, "notes_on_the_results": {"notes": ["Another structure of this formula, one from Alexandria in space group Pmc2_1, lies 15 meV per atom below the crystal. That structure has a formation energy of −0.214 eV per atom and 18.1 Å³ per atom, and is listed with 12 atoms in its primitive cell. On its own mesh of k-points, that structure's gap is zero in r²SCAN."]}, "run_times": {"relaxation_and_ground_state": ["The learned potential PET-OMat, first guess at the structure, which DFT may not use (6 atoms): 8 s on 4 vCPUs (Intel Xeon).", "r²SCAN single point, 5 runs (6 atoms): from 13 s (105 k-points, spin-polarised) to 96 s (768 k-points, spin-polarised) on 4 vCPUs, summing to 3.9 min.", "r²SCAN single point, 9 runs (spin-polarised): from 21 s (12 atoms, 256 k-points, light settings) to 66 s (24 atoms, 120 k-points, light settings) on 16 vCPUs (AMD EPYC), summing to 5.1 min.", "r²SCAN relaxation, 2 runs (spin-polarised, 5 steps): 19 s (6 atoms, 7×7×7 k-mesh) and 47 s (12 atoms, 180 k-points) on 16 vCPUs (AMD EPYC).", "r²SCAN single point with band energies (12 atoms, 384 k-points, bands at 193 k-points, spin-polarised): 84 s on 16 vCPUs (AMD EPYC).", "r²SCAN single point with density of states (12 atoms, 108 k-points, 864-point k-mesh for the density of states, spin-polarised): 43 s on 16 vCPUs (AMD EPYC).", "r²SCAN+SOC single point with density of states (12 atoms, 108 k-points, 864-point k-mesh for the density of states): 2.3 min on 16 vCPUs (AMD EPYC).", "Together these used 3.1 vCPU-hours."]}}